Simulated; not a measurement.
{"material": "amorphous SiO₂/largely crystalline HfO₂ with an oxide layer of 50% Dy and 50% Ra, at 3.6×10¹⁴ cations/cm²", "family": "thinner and thicker dipole layers between amorphous silica and largely crystalline hafnia", "design": {"dopant": "Ra", "codopant": "Dy", "share": 50, "cations": 4}, "added_cations_1e14_per_cm2": {"Dy": 1.81, "Ra": 1.81}, "method": "Learned potentials made this structure. NEP89 quenched the two films, and PET-MAD relaxed them, and then, with every mass set to 25 u, melted the middle of the stack at 5000 K, held it at 3200 K for 4.5 ps, cooled it to 1400 K in 9 ps and then to 100 K, and relaxed it. r²SCAN in our DFT code at 500 eV (PAW, Γ point, dipole correction) then relaxed it for up to 12 steps, towards 0.12 eV/Å. Atoms tagged 0 stayed where the potentials put them, and those tagged 2 moved as one body. The undoped stacks' and crystalline oxides' values were calculated beforehand in our DFT code, with the same PAW files. A threshold shift is the vacuum step of a blank, which is the same stack with a layer of HfO₂, less this stack's. The learned potential is poor for open 4f shells, so it melted Y in place of Dy, and only the DFT relaxation tells the two apart. There Dy is trivalent, with its 4f electrons held in the core, so their levels are left out of the gap. The blank's layer has as many cations as this one. What HSE06 adds to the blank is taken from a blank with eight. No cell was tested for whether bonds still join the silica to the hafnia.", "check_against_measurements": "At this dose the method failed its check. With La, Al and Y, mean shifts from the blank were 0.165 V off, where predicting no shift gives 0.166, though the three came out in the measured order. From the stack with no layer, which wasn't the check's zero, they were 0.05 V off. The measured values were interpolated or scaled from other doses, and the other elements and quantities are unchecked at this one. Measured with Dy alone, in other stacks: about −0.25 V from a 1 nm cap, of which an unknown share reached the interface (Van Elshocht et al., Journal of Vacuum Science and Technology B 27, 209, 2009). No measured shift was compared for Ra.", "limits": "There is no silicon channel, gate metal or fixed charge, and the layer was put at the interface by hand. The potentials have no explicit long-range electrostatics. PET-MAD's energies favour large dipoles more than r²SCAN's do, so it probably exaggerates differences between layers. The slab's free faces can set its gap. The melt's height is fixed by an assumed volume for each oxide, which the added thickness mostly repeats.", "note": "This is one small glass. Its step scatters from glass to glass by 0.6 to 1.2 V, depending on the layer, so only the mean of many is a prediction. A state's shares are as our DFT code divides it among the atoms, and another division would give other shares.", "caution": "Some of these results are doubtful; see the notes after them.", "zero_of_the_shifts": "The blank only adds HfO₂ to HfO₂, which should shift nothing, yet its vacuum step lies 0.21 ± 0.05 V from that of the stack with no layer, for an unknown cause. So the zero of these shifts is unsure by about that much, and those from the blank were mostly more negative than the measured ones.", "threshold_shift_of_all_cells_V": {"mean": -0.518, "standard_error": 0.079, "cells": 128, "mean_from_the_stack_with_no_layer": -0.305}, "r2SCAN": {"vacuum_step_hafnia_less_silica_eV": -1.97, "slab_gap_eV": 3.682, "highest_filled_state_shares": {"O": 0.95, "Si": 0.03, "Hf": 0.0, "Dy": 0.01, "Ra": 0.0}, "lowest_empty_state_shares": {"O": 0.39, "Si": 0.0, "Hf": 0.59, "Dy": 0.0, "Ra": 0.02}, "threshold_shift_V": 0.594, "largest_force_left_eV_per_angstrom": 0.086, "dopants": {"Dy": {"effective_coordination_number": 5.73, "oxygen_bond_angstrom": 2.274, "share_of_its_oxygens_on_Si": 0.6, "share_of_its_oxygens_on_Hf": 0.4}, "Ra": {"effective_coordination_number": 6.69, "oxygen_bond_angstrom": 2.925, "share_of_its_oxygens_on_Si": 0.46, "share_of_its_oxygens_on_Hf": 0.77}}, "Si_O_Si_bridges": 42, "oxygens_on_one_Si": 12, "O_O_bonds": 0}, "structure_from_the_learned_potentials": {"cell_angstrom": [10.5, 10.5, 28.0], "elements": "O O O O Si O O Si O O O Si O O Si O O Si O O O O O O O O O O Si O Si O Si O O Si O Si O O O O Si O Si O O Si O O Si Si Si O O Si O O O O O Si Si O Si Si O Si Si Si O O O O O O O O O O Hf Hf Hf Hf Hf O Hf O O Hf Hf O O O O O O O O Hf O O O Hf Hf O Hf O O Hf Hf O Hf O O Hf O O O O O O Hf O O Hf Hf Hf O O Hf Hf Hf O Hf O O O O O O O O O O O Dy O O Dy Ra Ra O", "tags": "010000101011000010001100101101100111011101101010101010001111111000110110212121212221211122121222221122121221111222212111122112112111222211111221111111111", "positions_angstrom": [[1.927, 1.31, 7.595], [6.75, 9.038, 12.262], [3.949, 4.829, 5.824], [0.362, 1.265, 5.474], [1.901, 1.433, 5.962], [4.692, 8.739, 5.339], [5.812, 5.917, 14.341], [2.369, 4.428, 5.953], [0.888, 0.718, 12.349], [0.579, 6.617, 7.397], [2.204, 7.077, 10.258], [5.019, 4.521, 14.209], [9.398, 4.539, 7.175], [5.057, 4.369, 8.024], [8.849, 8.543, 6.019], [2.846, 0.21, 5.447], [9.17, 10.168, 11.421], [0.757, 1.27, 8.711], [10.086, 7.746, 5.298], [2.122, 8.178, 5.818], [5.568, 3.457, 15.34], [0.823, 8.698, 11.618], [7.41, 8.107, 5.386], [7.438, 3.297, 8.4], [6.378, 4.402, 10.507], [5.612, 6.641, 6.633], [4.682, 7.826, 9.407], [4.303, 7.824, 11.92], [5.364, 5.053, 6.593], [0.303, 6.172, 11.965], [4.968, 4.024, 11.186], [6.166, 9.104, 7.458], [8.04, 3.655, 6.923], [1.4, 3.696, 11.884], [0.154, 4.931, 9.527], [8.449, 7.52, 9.031], [9.86, 1.13, 7.907], [1.323, 8.218, 15.334], [4.683, 2.438, 10.709], [0.846, 2.555, 9.623], [2.357, 2.89, 5.4], [7.6, 8.677, 9.852], [5.145, 9.059, 12.62], [6.804, 4.389, 6.112], [0.354, 3.72, 10.637], [1.598, 4.3, 7.409], [4.625, 0.076, 12.039], [5.981, 8.136, 6.15], [6.898, 0.708, 10.863], [1.528, 5.65, 5.199], [5.284, 0.916, 10.75], [9.491, 1.085, 6.319], [6.611, 4.629, 8.946], [8.904, 10.156, 5.868], [3.611, 9.394, 7.645], [0.962, 7.053, 5.88], [5.123, 3.762, 12.77], [9.86, 7.401, 9.839], [7.506, 6.092, 8.853], [0.798, 0.005, 9.741], [8.054, 3.364, 17.724], [7.645, 9.758, 11.083], [3.805, 7.023, 10.564], [8.875, 8.168, 7.593], [4.966, 9.235, 8.536], [0.256, 5.11, 7.913], [4.08, 5.382, 10.838], [0.654, 7.251, 10.871], [3.306, 9.262, 6.046], [0.304, 10.152, 11.244], [4.942, 0.07, 9.425], [8.444, 2.309, 6.099], [2.545, 6.657, 22.739], [0.822, 9.29, 18.145], [2.541, 1.408, 22.742], [2.783, 7.95, 19.052], [6.042, 9.097, 22.798], [9.72, 5.66, 19.198], [4.29, 1.447, 20.788], [4.514, 5.452, 16.963], [9.543, 5.286, 21.268], [4.293, 2.701, 22.372], [0.794, 7.949, 22.369], [7.93, 6.566, 18.683], [7.792, 7.95, 22.369], [1.758, 7.349, 16.721], [0.877, 7.172, 18.692], [9.369, 0.656, 19.17], [7.792, 1.45, 20.787], [0.793, 2.699, 22.37], [0.757, 0.752, 18.537], [2.543, 9.098, 22.801], [2.031, 7.357, 14.192], [0.794, 4.171, 20.981], [0.789, 1.449, 20.786], [2.543, 3.849, 22.799], [9.541, 6.654, 22.74], [7.79, 6.7, 20.785], [4.814, 9.012, 14.183], [2.894, 9.264, 17.546], [6.041, 6.656, 22.74], [9.543, 3.845, 22.793], [2.704, 0.077, 19.18], [2.545, 0.036, 21.273], [9.109, 10.482, 15.695], [6.042, 1.408, 22.742], [6.042, 5.286, 21.269], [10.464, 1.052, 16.719], [2.193, 9.588, 15.627], [8.824, 7.098, 15.725], [4.073, 1.575, 18.61], [7.792, 9.423, 20.982], [6.043, 0.036, 21.272], [9.543, 9.094, 22.793], [6.043, 3.848, 22.796], [7.605, 1.687, 18.663], [4.29, 6.698, 20.783], [7.037, 8.298, 18.516], [4.593, 8.107, 17.178], [0.76, 3.12, 14.418], [4.352, 0.238, 17.088], [4.292, 4.171, 20.982], [4.292, 7.948, 22.37], [7.576, 0.615, 16.944], [7.649, 8.877, 15.789], [7.793, 2.701, 22.37], [6.249, 9.526, 17.272], [6.19, 4.294, 17.068], [4.293, 9.421, 20.983], [2.382, 5.523, 19.03], [10.257, 2.225, 12.998], [4.147, 6.465, 18.629], [9.544, 0.036, 21.27], [0.796, 9.422, 20.983], [2.543, 5.286, 21.269], [7.792, 4.172, 20.981], [6.028, 0.288, 19.074], [6.085, 5.558, 19.071], [5.624, 2.803, 18.331], [9.555, 7.38, 17.52], [2.26, 2.217, 17.992], [9.543, 1.404, 22.742], [0.792, 6.697, 20.785], [9.024, 1.129, 14.163], [3.43, 4.908, 14.38], [10.25, 8.689, 15.19], [1.305, 5.241, 13.552], [7.526, 5.886, 16.76], [9.507, 3.209, 11.438], [4.142, 7.048, 15.095], [0.195, 3.876, 16.909], [3.173, 1.227, 14.278], [10.089, 5.795, 15.043]]}, "structure_after_r2SCAN": {"cell_angstrom": [10.5, 10.5, 28.0], "elements": "O O O O Si O O Si O O O Si O O Si O O Si O O O O O O O O O O Si O Si O Si O O Si O Si O O O O Si O Si O O Si O O Si Si Si O O Si O O O O O Si Si O Si Si O Si Si Si O O O O O O O O O O Hf Hf Hf Hf Hf O Hf O O Hf Hf O O O O O O O O Hf O O O Hf Hf O Hf O O Hf Hf O Hf O O Hf O O O O O O Hf O O Hf Hf Hf O O Hf Hf Hf O Hf O O O O O O O O O O O Dy O O Dy Ra Ra O", "tags": "010000101011000010001100101101100111011101101010101010001111111000110110212121212221211122121222221122121221111222212111122112112111222211111221111111111", "positions_angstrom": [[1.927, 1.31, 7.595], [6.651, 9.1, 12.221], [3.949, 4.829, 5.824], [0.362, 1.265, 5.474], [1.901, 1.433, 5.962], [4.692, 8.739, 5.339], [5.578, 6.084, 14.216], [2.369, 4.428, 5.953], [0.735, 0.802, 12.386], [0.579, 6.617, 7.397], [2.146, 7.16, 10.255], [4.785, 4.689, 14.09], [9.398, 4.539, 7.175], [5.057, 4.369, 8.024], [8.849, 8.543, 6.019], [2.846, 0.21, 5.447], [9.094, 10.197, 11.389], [0.757, 1.27, 8.711], [10.086, 7.746, 5.298], [2.122, 8.178, 5.818], [5.272, 3.662, 15.277], [0.753, 8.761, 11.645], [7.41, 8.107, 5.386], [7.438, 3.297, 8.4], [6.334, 4.438, 10.502], [5.612, 6.641, 6.633], [4.664, 7.866, 9.435], [4.196, 7.898, 11.938], [5.364, 5.053, 6.593], [0.183, 6.23, 11.895], [4.889, 4.08, 11.118], [6.166, 9.104, 7.458], [8.04, 3.655, 6.923], [1.246, 3.732, 11.892], [0.13, 4.97, 9.514], [8.411, 7.546, 9.025], [9.86, 1.13, 7.907], [1.03, 8.43, 15.161], [4.636, 2.496, 10.619], [0.845, 2.588, 9.587], [2.357, 2.89, 5.4], [7.538, 8.7, 9.832], [5.047, 9.168, 12.571], [6.804, 4.389, 6.112], [0.28, 3.732, 10.586], [1.598, 4.3, 7.409], [4.546, 0.153, 11.941], [5.981, 8.136, 6.15], [6.85, 0.763, 10.821], [1.528, 5.65, 5.199], [5.242, 0.979, 10.67], [9.491, 1.085, 6.319], [6.612, 4.637, 8.942], [8.904, 10.156, 5.868], [3.611, 9.394, 7.645], [0.962, 7.053, 5.88], [4.949, 3.829, 12.711], [9.827, 7.477, 9.814], [7.495, 6.105, 8.853], [0.786, 0.044, 9.781], [7.702, 3.657, 17.589], [7.572, 9.801, 11.044], [3.742, 7.086, 10.563], [8.875, 8.168, 7.593], [4.966, 9.235, 8.536], [0.256, 5.11, 7.913], [4.028, 5.451, 10.778], [0.595, 7.334, 10.855], [3.306, 9.262, 6.046], [0.229, 10.214, 11.27], [4.937, 0.112, 9.356], [8.444, 2.309, 6.099], [2.202, 7.037, 22.578], [0.494, 9.599, 17.972], [2.198, 1.788, 22.581], [2.449, 8.28, 18.882], [5.699, 9.477, 22.637], [9.376, 6.01, 19.044], [3.946, 1.827, 20.627], [4.187, 5.762, 16.802], [9.2, 5.666, 21.107], [3.95, 3.081, 22.211], [0.451, 8.329, 22.209], [7.591, 6.926, 18.514], [7.448, 8.33, 22.208], [1.419, 7.616, 16.589], [0.537, 7.496, 18.517], [9.034, 0.98, 19.021], [7.449, 1.83, 20.626], [0.45, 3.079, 22.21], [0.42, 1.058, 18.371], [2.2, 9.478, 22.64], [1.777, 7.5, 14.094], [0.451, 4.551, 20.821], [0.446, 1.829, 20.625], [2.2, 4.229, 22.638], [9.198, 7.034, 22.579], [7.447, 7.08, 20.624], [4.676, 9.202, 14.128], [2.572, 9.57, 17.355], [5.698, 7.036, 22.579], [9.2, 4.225, 22.632], [2.383, 0.388, 19.011], [2.202, 0.416, 21.112], [8.81, 10.711, 15.564], [5.699, 1.788, 22.581], [5.699, 5.666, 21.108], [10.12, 1.328, 16.575], [1.912, 9.798, 15.42], [8.515, 7.362, 15.548], [3.733, 1.886, 18.431], [7.449, 9.803, 20.821], [5.7, 0.416, 21.111], [9.2, 9.474, 22.632], [5.7, 4.228, 22.636], [7.245, 1.977, 18.495], [3.947, 7.078, 20.622], [6.699, 8.652, 18.346], [4.262, 8.394, 17.013], [0.394, 3.317, 14.369], [4.023, 0.551, 16.89], [3.949, 4.551, 20.821], [3.949, 8.328, 22.209], [7.259, 0.897, 16.783], [7.329, 9.147, 15.631], [7.45, 3.081, 22.209], [5.919, 9.824, 17.05], [5.879, 4.598, 16.948], [3.95, 9.801, 20.822], [2.04, 5.859, 18.876], [10.049, 2.335, 12.93], [3.8, 6.792, 18.458], [9.201, 0.416, 21.109], [0.453, 9.802, 20.822], [2.2, 5.666, 21.108], [7.449, 4.552, 20.82], [5.665, 0.614, 18.906], [5.745, 5.907, 18.92], [5.283, 3.133, 18.222], [9.206, 7.726, 17.356], [1.916, 2.536, 17.88], [9.2, 1.784, 22.582], [0.449, 7.077, 20.624], [8.704, 1.274, 13.997], [3.209, 5.095, 14.202], [9.962, 8.924, 15.011], [1.059, 5.338, 13.547], [7.215, 6.181, 16.629], [9.379, 3.236, 11.287], [3.878, 7.244, 14.94], [-0.178, 4.186, 16.851], [3.082, 1.406, 14.06], [9.814, 6.074, 14.941]]}, "notes_on_the_results": {"known_limit": "Where our DFT code holds a lanthanide's 4f shell in the core, it uses pslibrary's PAW files with an added f projector. That projector was set by agreement with VASP, so a repeat in VASP isn't wholly independent. "}, "run_times": ["melt and quench of 2 cells with the learned potential PET-MAD, 64 runs (153 atoms): 2,595 to 5,361 s each on 4 vCPUs (AMD EPYC, Intel Xeon).", "r²SCAN relaxation in our DFT code, 128 runs (153 atoms): 208 to 2,687 s each on 16 vCPUs (AMD EPYC, Intel Xeon).", "HSE06 single point in our DFT code, 4 runs (153 atoms): 413 to 945 s each on 16 vCPUs (AMD EPYC, Intel Xeon)."]}